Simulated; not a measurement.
{"material": "amorphous SiO₂/largely crystalline HfO₂ with an oxide layer of 75% Na and 25% Ta", "family": "dipole layers between amorphous silica and largely crystalline hafnia", "design": {"dopant": "Na", "codopant": "Ta", "share": 25}, "added_cations_1e14_per_cm2": {"Na": 5.44, "Ta": 1.81}, "method": "Learned potentials made this structure. NEP89 quenched the two films, and PET-MAD relaxed them, and then, with every mass set to 25 u, melted the middle of the stack at 5000 K, held it at 3200 K for 4.5 ps, cooled it to 1400 K in 9 ps and then to 100 K, and relaxed it. r²SCAN at 500 eV (PAW, Γ point, dipole correction) then relaxed it for up to 12 steps, towards 0.12 eV/Å. Atoms tagged 0 stayed where the potentials put them, and those tagged 2 moved as one body. The undoped stacks' and crystalline oxides' values were calculated beforehand in the DFT code, with the same PAW files. A threshold shift is the vacuum step of a blank, which is the same stack with a layer of HfO₂, less this stack's.", "check_against_measurements": "This method missed its check: for six elements, differences between mean shifts were 0.32 V off, where 0.25 was allowed and predicting no change gives 0.44. That supports a large change's direction, and not its size. The other quantities are unchecked. No measured shift was compared for Na.", "limits": "There is no silicon channel, gate metal or fixed charge, and the layer was put at the interface by hand. The potentials have no explicit long-range electrostatics. PET-MAD's energies favour large dipoles more than r²SCAN's do, so it probably exaggerates differences between layers. The slab's free faces can set its gap. The melt's height is fixed by an assumed volume for each oxide, which the added thickness mostly repeats.", "note": "This is one small glass. Its step scatters from glass to glass by 0.6 to 1.2 V, depending on the layer, so only the mean of many is a prediction. A state's shares are as the DFT code divides it among the atoms, and another division would give other shares.", "zero_of_the_shifts": "The blank only adds HfO₂ to HfO₂, which should shift nothing, yet its vacuum step lies 0.26 ± 0.05 V from that of the stack with no layer, for an unknown cause. So the zero of these shifts is unsure by about that much, and those from the blank were mostly more negative than the measured ones.", "threshold_shift_of_all_cells_V": {"mean": -1.334, "standard_error": 0.088, "cells": 127, "mean_from_the_stack_with_no_layer": -1.066}, "r2SCAN": {"vacuum_step_hafnia_less_silica_eV": -0.457, "slab_gap_eV": 4.243, "highest_filled_state_shares": {"O": 0.96, "Si": 0.01, "Hf": 0.02, "Na": 0.01, "Ta": 0.01}, "lowest_empty_state_shares": {"O": 0.38, "Si": 0.01, "Hf": 0.21, "Na": 0.0, "Ta": 0.4}, "threshold_shift_V": -0.459, "largest_force_left_eV_per_angstrom": 0.1, "dopants": {"Na": {"effective_coordination_number": 4.24, "oxygen_bond_angstrom": 2.405, "share_of_its_oxygens_on_Si": 0.52, "share_of_its_oxygens_on_Hf": 0.62}, "Ta": {"effective_coordination_number": 5.37, "oxygen_bond_angstrom": 1.96, "share_of_its_oxygens_on_Si": 0.08, "share_of_its_oxygens_on_Hf": 0.92}}, "Si_O_Si_bridges": 44, "oxygens_on_one_Si": 8, "O_O_bonds": 0}, "structure_from_the_learned_potentials": {"cell_angstrom": [10.5, 10.5, 29.0], "elements": "O O O O O O O O O O Si O O Si O Si O Si Si Si O O Si O Si Si O O O O O O O O O Si Si Si Si O O O O Si Si Si Si O O O O O O Si O Si Si Si O Si Si O O O Si O O O O O O O O O Hf O O Hf O O O O Hf Hf O Hf Hf O O O O O O O Hf Hf Hf O O O Hf O O O O Hf O O O O O Hf Hf O O O O Hf O O O Hf Hf O O Hf Hf O O O Hf O Hf O O Hf Hf O Hf O Hf O O O Na Na Ta Na O O O O Na O O Na Ta Na O O", "tags": "1111110101100110011011001100011111101000000011001010110101000101010000002122121222221111211211111221122111122212122222112121221122222111112122111111111111111111", "positions_angstrom": [[2.935, 6.818, 13.087], [5.618, 6.561, 12.919], [9.273, 9.816, 10.921], [1.212, 0.438, 10.242], [8.437, 8.06, 17.528], [0.123, 2.354, 11.401], [4.453, 9.65, 6.99], [2.83, 2.277, 14.042], [8.537, 1.467, 6.541], [8.833, 7.097, 10.76], [4.092, 5.995, 12.439], [7.376, 3.233, 5.228], [0.946, 4.693, 7.23], [2.76, 3.334, 12.808], [5.629, 0.189, 10.846], [6.876, 3.673, 9.152], [5.668, 2.308, 6.753], [4.615, 10.434, 12.147], [1.446, 2.043, 10.49], [7.638, 4.477, 6.269], [7.526, 4.735, 10.186], [6.982, 2.118, 9.645], [7.037, 1.801, 6.014], [3.736, 7.984, 9.049], [4.162, 1.443, 14.568], [10.295, 10.257, 9.757], [4.227, 7.091, 6.642], [0.634, 2.072, 6.822], [2.06, 8.692, 7.124], [0.016, 8.254, 12.567], [3.991, 4.396, 12.868], [4.111, 6.055, 10.782], [9.519, 0.384, 14.565], [9.736, 4.784, 11.481], [6.852, 4.774, 15.808], [10.15, 5.696, 7.254], [9.172, 8.356, 11.749], [1.544, 3.213, 7.56], [5.978, 0.838, 9.401], [6.539, 0.26, 5.637], [0.088, 8.867, 8.956], [5.784, 6.479, 8.619], [7.687, 3.846, 7.767], [4.573, 2.698, 7.879], [6.201, 7.986, 12.317], [4.884, 7.084, 9.805], [0.469, 8.68, 7.374], [9.09, 5.178, 6.129], [5.884, 7.95, 10.722], [5.279, 3.87, 8.794], [5.352, 9.187, 12.989], [10.352, 9.984, 6.598], [2.717, 2.502, 11.395], [9.287, 1.964, 14.947], [9.738, 0.863, 8.729], [10.378, 3.608, 12.403], [5.798, 6.813, 7.012], [8.936, 5.575, 10.276], [4.536, 1.378, 8.835], [9.944, 0.983, 7.128], [3.575, 8.362, 7.46], [7.73, 8.48, 12.533], [6.461, 5.6, 6.183], [1.332, 4.135, 12.926], [6.073, 9.755, 6.853], [5.008, 1.189, 13.17], [9.519, 5.755, 8.747], [6.605, 8.215, 6.701], [3.15, 3.108, 7.219], [6.627, 10.364, 8.269], [1.504, 2.949, 9.147], [10.481, 7.232, 6.857], [4.702, 1.514, 21.954], [6.706, 8.268, 19.735], [1.2, 8.235, 23.344], [1.197, 9.489, 21.761], [6.799, 9.78, 15.495], [6.449, 5.65, 22.243], [6.114, 7.261, 16.76], [1.202, 6.764, 21.956], [6.448, 4.276, 23.714], [8.196, 9.491, 21.761], [9.949, 5.652, 22.244], [4.702, 2.983, 23.345], [7.738, 2.088, 15.325], [1.267, 4.422, 19.634], [6.531, 2.988, 16.67], [10.22, 3.041, 19.362], [8.199, 6.766, 21.954], [10.004, 8.42, 19.534], [8.667, 0.121, 17.723], [1.203, 4.238, 21.764], [6.563, 0.251, 20.113], [4.348, 7.774, 19.239], [3.049, 6.819, 18.079], [1.124, 9.821, 19.641], [5.032, 9.093, 16.044], [2.951, 1.836, 23.771], [2.949, 4.277, 23.722], [3.104, 10.12, 11.96], [8.346, 4.279, 19.571], [9.945, 1.837, 23.771], [2.951, 7.087, 23.772], [6.386, 5.165, 20.149], [9.904, 5.45, 20.096], [6.095, 6.683, 18.744], [8.257, 7.592, 14.926], [6.449, 9.527, 23.719], [8.2, 1.519, 21.945], [4.7, 6.766, 21.952], [2.696, 3.091, 19.333], [9.947, 0.401, 22.244], [4.439, 3.963, 19.581], [6.448, 7.085, 23.771], [9.949, 7.087, 23.77], [4.706, 9.49, 21.759], [4.697, 4.238, 21.763], [2.949, 0.401, 22.244], [3.019, 10.467, 20.109], [5.569, 2.884, 18.44], [1.199, 1.514, 21.961], [4.892, 9.698, 19.636], [4.701, 8.235, 23.343], [9.827, 0.412, 20.078], [2.95, 9.528, 23.713], [8.2, 2.985, 23.34], [8.725, 9.356, 15.856], [3.523, 7.618, 16.324], [8.2, 4.243, 21.758], [6.454, 1.834, 23.768], [8.199, 8.236, 23.345], [9.948, 4.279, 23.715], [6.452, 0.398, 22.243], [2.935, 5.56, 20.143], [0.145, 8.574, 16.207], [10.418, 7.368, 17.766], [8.262, 9.506, 19.504], [0.968, 0.646, 18.105], [1.2, 2.987, 23.348], [9.706, 5.917, 16.467], [2.95, 5.649, 22.248], [9.944, 9.528, 23.716], [4.898, 10.024, 17.698], [4.966, 2.372, 15.595], [4.724, 5.715, 15.362], [2.134, 8.162, 11.399], [9.844, 1.633, 18.091], [7.184, 0.4, 13.503], [3.757, 10.494, 15.18], [7.794, 5.633, 18.203], [4.543, 5.374, 18.064], [8.145, 2.835, 18.092], [1.028, 10.373, 12.994], [1.312, 5.743, 18.044], [9.593, 3.01, 13.695], [0.939, 7.007, 14.244], [7.898, 6.334, 16.249], [1.987, 9.875, 16.502], [1.743, 8.373, 18.399], [10.178, 2.246, 16.302]]}, "structure_after_r2SCAN": {"cell_angstrom": [10.5, 10.5, 29.0], "elements": "O O O O O O O O O O Si O O Si O Si O Si Si Si O O Si O Si Si O O O O O O O O O Si Si Si Si O O O O Si Si Si Si O O O O O O Si O Si Si Si O Si Si O O O Si O O O O O O O O O Hf O O Hf O O O O Hf Hf O Hf Hf O O O O O O O Hf Hf Hf O O O Hf O O O O Hf O O O O O Hf Hf O O O O Hf O O O Hf Hf O O Hf Hf O O O Hf O Hf O O Hf Hf O Hf O Hf O O O Na Na Ta Na O O O O Na O O Na Ta Na O O", "tags": "1111110101100110011011001100011111101000000011001010110101000101010000002122121222221111211211111221122111122212122222112121221122222111112122111111111111111111", "positions_angstrom": [[2.962, 6.884, 13.055], [5.643, 6.652, 12.907], [9.216, 9.863, 10.875], [1.205, 0.444, 10.27], [8.797, 8.312, 17.34], [0.163, 2.427, 11.382], [4.453, 9.65, 6.99], [2.997, 2.439, 14.024], [8.537, 1.467, 6.541], [8.756, 7.144, 10.698], [4.126, 6.062, 12.423], [7.376, 3.233, 5.228], [0.946, 4.693, 7.23], [2.853, 3.416, 12.742], [5.671, 0.19, 10.842], [6.876, 3.673, 9.152], [5.668, 2.308, 6.753], [4.684, 10.542, 12.177], [1.477, 2.053, 10.494], [7.638, 4.477, 6.269], [7.535, 4.73, 10.188], [6.986, 2.118, 9.632], [7.037, 1.801, 6.014], [3.736, 7.984, 9.049], [4.421, 1.744, 14.494], [10.296, 10.262, 9.755], [4.227, 7.091, 6.642], [0.634, 2.072, 6.822], [2.06, 8.692, 7.124], [0.064, 8.293, 12.399], [4.09, 4.459, 12.772], [4.14, 6.088, 10.768], [9.871, 0.638, 14.383], [9.824, 4.895, 11.392], [7.315, 5.0, 15.544], [10.15, 5.696, 7.254], [9.163, 8.389, 11.683], [1.544, 3.213, 7.56], [5.978, 0.838, 9.401], [6.539, 0.26, 5.637], [0.088, 8.867, 8.956], [5.784, 6.479, 8.619], [7.687, 3.846, 7.767], [4.573, 2.698, 7.879], [6.21, 8.076, 12.303], [4.899, 7.115, 9.801], [0.469, 8.68, 7.374], [9.09, 5.178, 6.129], [5.854, 8.029, 10.714], [5.279, 3.87, 8.794], [5.396, 9.28, 13.033], [10.352, 9.984, 6.598], [2.766, 2.516, 11.367], [9.546, 2.177, 14.834], [9.738, 0.863, 8.729], [10.474, 3.743, 12.314], [5.798, 6.813, 7.012], [8.917, 5.621, 10.251], [4.536, 1.378, 8.835], [9.944, 0.983, 7.128], [3.575, 8.362, 7.46], [7.742, 8.524, 12.49], [6.461, 5.6, 6.183], [1.44, 4.23, 12.814], [6.073, 9.755, 6.853], [5.168, 1.369, 13.058], [9.519, 5.755, 8.747], [6.605, 8.215, 6.701], [3.15, 3.108, 7.219], [6.627, 10.364, 8.269], [1.504, 2.949, 9.147], [10.481, 7.232, 6.857], [5.138, 2.006, 21.698], [7.132, 8.686, 19.548], [1.636, 8.728, 23.087], [1.633, 9.982, 21.504], [7.211, 9.969, 15.131], [6.884, 6.143, 21.987], [6.556, 7.546, 16.442], [1.638, 7.256, 21.7], [6.884, 4.768, 23.457], [8.632, 9.984, 21.504], [10.385, 6.145, 21.987], [5.137, 3.476, 23.089], [8.007, 2.176, 15.282], [1.699, 4.832, 19.383], [6.884, 3.281, 16.498], [10.648, 3.483, 19.096], [8.635, 7.259, 21.697], [10.411, 8.873, 19.315], [9.067, 0.443, 17.501], [1.639, 4.73, 21.507], [6.995, 0.704, 19.869], [4.809, 8.199, 18.982], [3.478, 7.218, 17.881], [1.567, 10.244, 19.372], [5.456, 9.377, 15.794], [3.387, 2.328, 23.515], [3.385, 4.769, 23.466], [3.168, 10.232, 12.016], [8.771, 4.675, 19.335], [10.381, 2.33, 23.514], [3.387, 7.58, 23.515], [6.82, 5.65, 19.908], [10.314, 5.918, 19.795], [6.566, 7.133, 18.465], [8.786, 7.837, 14.713], [6.885, 10.02, 23.462], [8.636, 2.011, 21.689], [5.136, 7.258, 21.696], [3.144, 3.539, 19.122], [10.383, 0.894, 21.988], [4.88, 4.426, 19.36], [6.884, 7.577, 23.514], [10.385, 7.579, 23.513], [5.142, 9.983, 21.502], [5.133, 4.731, 21.506], [3.385, 0.894, 21.987], [3.458, 10.896, 19.831], [5.965, 3.258, 18.281], [1.634, 2.006, 21.704], [5.336, 10.122, 19.374], [5.137, 8.728, 23.087], [10.248, 0.883, 19.82], [3.386, 10.021, 23.456], [8.635, 3.478, 23.083], [9.087, 9.629, 15.693], [3.953, 7.961, 16.119], [8.636, 4.736, 21.501], [6.89, 2.327, 23.512], [8.635, 8.728, 23.088], [10.384, 4.771, 23.458], [6.888, 0.891, 21.986], [3.351, 6.029, 19.889], [0.505, 8.861, 16.044], [10.81, 7.686, 17.628], [8.661, 9.927, 19.313], [1.375, 1.027, 17.833], [1.635, 3.479, 23.091], [10.138, 6.197, 16.307], [3.386, 6.141, 21.992], [10.38, 10.021, 23.46], [5.568, 10.351, 17.444], [5.271, 2.761, 15.396], [5.112, 5.99, 15.291], [2.201, 8.243, 11.401], [10.224, 1.99, 17.919], [7.444, 0.701, 13.243], [4.122, 10.813, 15.163], [8.157, 5.908, 17.922], [5.005, 5.792, 17.829], [8.524, 3.149, 17.933], [1.08, 10.424, 12.938], [1.758, 6.116, 17.793], [9.645, 3.264, 13.604], [0.927, 7.108, 14.21], [8.335, 6.577, 15.998], [2.302, 10.156, 16.228], [2.148, 8.739, 18.2], [10.496, 2.56, 16.099]]}, "run_times": ["melt and quench of 2 cells with the learned potential PET-MAD, 64 runs (160 atoms): 1,994 to 6,026 s each on 4 vCPUs (AMD EPYC, Intel Xeon).", "r²SCAN relaxation, 127 runs (160 atoms): 106 to 1,113 s each on 16 vCPUs (AMD EPYC, Intel Xeon).", "HSE06 single point, 4 runs (160 atoms): 590 to 739 s each on 16 vCPUs (AMD EPYC, Intel Xeon)."]}